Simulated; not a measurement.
{"formula": "Rb4Th2(P2Se6)3", "space_group": "P-1", "property": "point defect", "of": {"defect": "O on Se's site", "site": ["Se", "2i", 0.3692, 0.7668, 0.4687]}, "method": {"name": "r²SCAN+rVV10 supercell at one k-point, searched from several starting structures in PBEsol, corrected for its size, and set against HSE06's band edges", "program": "VASP 6.6.1, with our DFT code for the band edges and the permittivity, and pydefect 0.10.1 for the correction"}, "notes": ["An electron that might trap itself beside it wasn't sought. Only the nearest neighbours are listed, so longer bonds may be left out.", "The remaining notes are on the crystal's structure and ground state.", "A measured crystal that otherwise matches it is reported with a distortion to a lower symmetry, which the calculated one lacks.", "The gap in r²SCAN+rVV10 is typically 20 to 30% too narrow, by our tests."], "caution": "Some of these results are doubtful; see the notes after them.", "structure": {"cell": {"a": 10.3, "b": 10.546, "c": 16.693, "alpha": 90.4, "beta": 107.74, "gamma": 91.85}, "sites": [["Rb", "2i", 0.0239, 0.2521, 0.0321], ["Rb", "2i", 0.2585, 0.3186, 0.3705], ["Rb", "2i", 0.296, 0.8296, 0.6522], ["Rb", "2i", 0.4541, 0.7394, 0.9597], ["Th", "2i", 0.1948, 0.7755, 0.2784], ["Th", "2i", 0.2266, 0.2813, 0.6705], ["P", "2i", 0.0444, 0.9579, 0.7739], ["P", "2i", 0.0704, 0.5764, 0.4906], ["P", "2i", 0.2154, 0.085, 0.8512], ["P", "2i", 0.2739, 0.5695, 0.1218], ["P", "2i", 0.4599, 0.4948, 0.2152], ["P", "2i", 0.4911, 0.9285, 0.4466], ["Se", "2i", 0.0053, 0.9419, 0.351], ["Se", "2i", 0.0126, 0.2454, 0.4858], ["Se", "2i", 0.0313, 0.5647, 0.3518], ["Se", "2i", 0.0996, 0.7644, 0.7789], ["Se", "2i", 0.1105, 0.2711, 0.8271], ["Se", "2i", 0.1139, 0.0019, 0.1673], ["Se", "2i", 0.1237, 0.5171, 0.1871], ["Se", "2i", 0.2448, 0.4886, 0.0001], ["Se", "2i", 0.2734, 0.0296, 0.9793], ["Se", "2i", 0.2725, 0.5155, 0.5657], ["Se", "2i", 0.2945, 0.1129, 0.5379], ["Se", "2i", 0.2959, 0.7768, 0.1279], ["Se", "2i", 0.3574, 0.4507, 0.8195], ["Se", "2i", 0.3692, 0.7668, 0.4687], ["Se", "2i", 0.3741, 0.0831, 0.7886], ["Se", "2i", 0.3789, 0.0112, 0.3269], ["Se", "2i", 0.4181, 0.2947, 0.2186], ["Se", "2i", 0.468, 0.6175, 0.3277]], "relaxed_in": "r²SCAN+rVV10", "starting_structure": "a measured one from the Crystallography Open Database"}, "values": {"stable_charges": null, "transition_levels": null, "formation_energy_with_fermi_level_at_valence_band_top_eV": null, "formation_energy_with_fermi_level_in_mid_gap_eV": null}, "ground_state": {"method": "r²SCAN+rVV10", "program": "our DFT code", "energy_above_hull_meV_per_atom": 0, "magnetic_order": "none"}, "notes_on_the_results": {"notes": ["Charges from +2 to −2 were calculated, in a supercell of 60 atoms whose images lie 10.3 Å apart. There, at one mean-value k-point, away from Γ, VASP relaxed 17 defect structures with PBEsol, and then, with r²SCAN+rVV10, the best at each charge that the defect held. A relaxation stops, often at its first step in the second functional, once it is predicted to gain under 4 meV more in the first or 8 meV in the second, and that gain is counted. One that runs out of steps may have up to 50 meV left. The size correction (after Kumagai and Oba) uses a static permittivity of 9.2 to 11.9 by axis. Of three sites it is on the one that is lowest at a charge of 0, by 0.04 and 0.06 eV in PBEsol. Its other charges were started only there, and on another site its levels may differ. Of the 36 sites that Se has, only three were calculated.", "The band edges are HSE06's, by our DFT code, 2.3 eV apart. Aligned by the mean electrostatic potential, HSE06's valence-band top lies 0.29 eV below r²SCAN+rVV10's, and its conduction-band bottom 0.26 eV above r²SCAN+rVV10's, whose gap is 1.78 eV with the supercell's settings. These values leave out spin–orbit coupling, which hardly changes the ground state's gap. Unless it is said below, a deep level stays put while those edges move, so its depth changes by that edge's shift.", "The defect's levels aren't settled, since the search for a trapped hole found only one that has at most a quarter of its orbital on any one atom, and whose depth this method can't give. Such a carrier can still be a small polaron that one atom shares with its neighbours. By r²SCAN or r²SCAN+rVV10, with the self-interaction taken out, most that we examined had over two thirds of their orbital on seven atoms.", "What follows is what came out all the same, and none of it is settled. As the Fermi level rises through the gap, the defect's charge goes from 0 to −2. (0/−2) lies 1.78 eV above the valence-band top and 0.55 eV below the conduction-band bottom. It takes more than one electron at once (negative U), and there the charge −1 lies 0.26 eV higher.", "At a charge of 0, it has 1 P at 1.56 Å, where Se had 1 P at 2.18 Å, and lies 0.8 Å off the site. At a charge of −2, it has 1 P at 1.62 Å, where Se had 1 P at 2.18 Å, and lies 1.0 Å off the site, and one P atom has moved 0.9 Å towards the defect's site.", "Formation energy, not settled: 0.84 eV with the Fermi level in mid-gap (0.84 eV at the valence-band top and −0.27 eV at the conduction-band bottom), under the conditions of growth that favour the defect most, with chemical potentials, counted from the elements at 0 K, of −3.52 eV for O and −0.23 eV for Se, in equilibrium with elemental P, solid Rb₂P₃Se₆ from the Materials Project, solid Rb₄P₂Se₆ (structure by analogy) and solid RbTh₂(PO₄)₃ from the Materials Project. Where the energy is below zero, the defect would form until it had moved the Fermi level.", "At a charge of −2 the defect can capture a hole from the valence-band top, which frees 1.52 eV. Its luminescence isn't settled, since its levels aren't, so these numbers are only for information. The atoms then move, by 6.5 amu^½ Å in mass-weighted distance, and give 0.61 eV to phonons, so the emission peaks at 0.90 eV. Of that relaxation, 0.09 eV is the correction for the cell's size, mostly for the ions' polarisation beyond it. The motion and its forces are only those within the cell. By the forces that set off that motion, the phonons' mean energy is 32 meV, and so the Huang–Rhys factor is 19. That makes the band 0.33 eV wide at half its height in the cold, and 0.45 eV at 300 K. The two states' parabolas cross 0.33 eV up, which is the classical barrier to capture without light. Any error in HSE06's gap passes into these energies. This capture is at the level (−1/−2), 1.52 eV above the valence-band top and 0.82 eV below the conduction-band bottom. That isn't among the levels above, since the state at a charge of −1 misses being stable by 0.26 eV where it comes nearest. In that state, with one unpaired electron and 69% of the atoms' spin on two P, one Se and one O, it has 1 P at 1.60 Å, where Se had 1 P at 2.18 Å, and lies 0.8 Å off the site.", "Much of the conduction-band bottom lies on Th, whose 5f levels r²SCAN+rVV10 misplaces, so the defect's levels are less sure than usual.", "These further numbers aren't settled. At a charge of +1 the search for a trapped hole found one that is bound by 0.31 eV, but only 22% of it lies on its leading atom. The distortion that traps the hole costs 0.30 eV, so that its light would peak at 1.73 eV.", "The remaining notes are on the crystal's structure and ground state.", "The crystal's relaxation began in space group P1 with 60 atoms in the primitive cell, and ended within 0.03 Å of the higher symmetry of space group P-1."], "on_the_method": {"known_error": "This sort of defect wasn't checked systematically, but donors' levels deeper than 0.1 eV were 0.4 eV from measured ones on average, and anion vacancies' 0.6 eV; formation energies were 0.5 eV off for Schottky and Frenkel pairs, nearly all in halides, and a like calculation of neutral oxygen vacancies was 0.8 eV off."}}, "run_times": {"this_property": ["Our DFT code, r²SCAN single point (60 atoms, 9 k-points): 5 s on one H100 GPU.", "Our DFT code, r²SCAN single point (60 atoms, 24 k-points): 73 s on 16 vCPUs (Intel Xeon).", "Our DFT code, r²SCAN single point with band energies, 4 runs (60 atoms): from 32 s (12 k-points, bands at 4 k-points) to 3.4 min (9 k-points, bands at 15 k-points) on 16 vCPUs (AMD EPYC), summing to 7.5 min.", "Our DFT code, HSE06 single point with band energies (60 atoms, 4 k-points, bands at 3 k-points): 37 min on 32 vCPUs (AMD EPYC).", "Our DFT code, r²SCAN DFPT Γ-point phonons, permittivity and Born charges with their ground state (60 atoms, 12 k-points, further k-points of its own for the field's response): 35 s on one H100 GPU.", "pydefect, finite-size charge corrections, 28 runs: 1 to 5 s each on 4 vCPUs, summing to 81 s.", "Its runs, timed or not, include those on the perfect crystal, and any on an element, but not those behind its hull of competing phases."]}}